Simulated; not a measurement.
{"formula": "Rb2Mg3HgF12", "space_group": "R-3m", "property": "electric field gradients and quadrupole couplings", "method": {"name": "r²SCAN", "program": "dft", "known_error": "These runs use the DFT code's usual PAW data, as the ground state did."}, "notes": ["The gradients are for atoms at rest. Vzz is the tensor's principal value of largest size. A coupling is the size of eQVzz/h, for the isotope's tabulated quadrupole moment Q (Stone, IAEA, INDC(NDS)-0833, 2021). A site's number counts its element's sites in the structure's order.", "Spin–orbit coupling is left out, which can move the gradients at and beside Hg. In our tests it moved some heavy elements' by next to nothing, and Bi's in Bi₂Se₃ by over half.", "We haven't compared a gradient at Hg with measurement, so the known error doesn't cover it.", "The gradients are those of the magnetic state, whose order, uneven filling of the orbitals or slight distortion can give a site a gradient or an asymmetry that the structure's symmetry forbids. Where it makes a site's atoms differ, the largest is given. An NQR line leaves out the hyperfine field of that order, which would split it.", "The remaining notes are on the crystal's structure and ground state.", "r²SCAN can choose the wrong magnetic order, or give one to a crystal that really has none."], "values": {"sites": {"Rb": {"Vzz_1e21_V_per_m2": 1.29, "asymmetry": 0.0, "isotope": "87Rb", "quadrupole_coupling_size_MHz": 4.15, "highest_NQR_line_MHz": 2.08}, "Mg": {"Vzz_1e21_V_per_m2": 2.62, "asymmetry": 0.25, "isotope": "25Mg", "quadrupole_coupling_size_MHz": 12.6, "highest_NQR_line_MHz": 3.74}, "Hg": {"Vzz_1e21_V_per_m2": 10.7, "asymmetry": 0.0, "Vzz_axis": "along c", "isotope": "201Hg", "quadrupole_coupling_size_MHz": 100.0, "highest_NQR_line_MHz": 50.0}, "F1": {"Vzz_1e21_V_per_m2": 2.69, "asymmetry": 0.64}, "F2": {"Vzz_1e21_V_per_m2": 19.5, "asymmetry": 0.17}}}, "structure": {"cell": {"a": 7.281, "c": 18.378}, "sites": [["Rb", "6c", 0, 0, 0.4007], ["Mg", "9d", 0.5, 0, 0.5], ["Hg", "3a", 0, 0, 0], ["F", "18h", 0.1293, 0.8707, 0.1806], ["F", "18h", 0.1445, 0.8555, 0.9443]], "relaxed_in": "r²SCAN", "starting_structure": "a calculated one from the Alexandria database"}, "ground_state": {"method": "r²SCAN", "program": "dft", "energy_above_hull_meV_per_atom": 62, "magnetic_order": "ferromagnetic"}, "notes_on_the_results": {"notes": ["The remaining notes are on the crystal's structure and ground state.", "The spins lie 7.3 Å or more apart and hardly couple, so they would be paramagnetic at all but the lowest temperatures.", "At its size, the gap in r²SCAN is typically 20 to 40% too narrow, by our tests, and can be under half the real one."]}, "run_times": {"this_property": ["r²SCAN single point with electric field gradients (18 atoms, 150 k-points, spin-polarised): 62 s on 4 vCPUs (Intel Xeon)."]}}